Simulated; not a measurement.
{"formula": "KTiBr3", "space_group": "P1", "property": "magnetic ground state among collinear orders", "method": {"name": "r²SCAN+U+rVV10 (U = 1.4 eV on Ti)", "program": "dft", "known_error": "On oxides and halides with a U in our tests, it told rightly whether a magnet has a net moment or is an antiferromagnet in 158 of 184, missed measured ordered moments by 0.3 μB on average, and gave an order to 10 of 11 that really have none. Its competing phases and elements may have used one too. Put on one zero, their energies agreed within 0.13 meV per atom in nine of ten, but about one magnetic run in fifty ended in another state."}, "notes": ["The moments are spins alone, and a site's is that within a sphere whose radius is about 0.4 of its atom's shortest bond.", "A label such as Ti5 counts that element's sites, in the structure's order.", "In our tests on five chlorides and bromides, the gap in r²SCAN with a U was up to 1.5 eV too narrow.", "With a U, an order of the d orbitals can distort a crystal far more than it really does."], "caution": "Some of these results are doubtful; see the notes after them.", "values": {"magnetic_order": "ferrimagnetic", "kind_of_order_is_decided_in_this_method": true, "net_moment_μB_per_formula_unit": 0.0, "site_moments_μB": {"Ti5": 1.58, "Ti1": -1.58, "Ti2": 1.58, "Ti6": -1.58, "Ti4": -1.58, "Ti3": 1.58}, "list_of_orders": [{"order": "the ground state's order (spins opposed in all of the Ti2–Ti4 pairs at 3.30 Å, all of the Ti1–Ti5 pairs at 3.30 Å and all of the Ti4–Ti5 pairs at 7.26 Å)", "energy_meV_per_magnetic_atom": -58}, {"order": "spins opposed in all of the Ti2–Ti4 pairs at 3.30 Å, none of the Ti1–Ti5 pairs at 3.30 Å and none of the Ti4–Ti5 pairs at 7.26 Å", "energy_meV_per_magnetic_atom": -39}, {"order": "spins opposed in all of the Ti2–Ti4 pairs at 3.30 Å, none of the Ti1–Ti5 pairs at 3.30 Å and all of the Ti4–Ti5 pairs at 7.26 Å", "energy_meV_per_magnetic_atom": -39}, {"order": "parallel spins", "energy_meV_per_magnetic_atom": 0}]}, "structure": {"cell": {"a": 6.526, "b": 12.652, "c": 12.676, "alpha": 60.14, "beta": 89.93, "gamma": 89.94}, "sites": [["K", "1a", 0, 0, 0], ["K", "1a", 0.0006, 0.3114, 0.3479], ["K", "1a", 0.0021, 0.6487, 0.663], ["K", "1a", 0.4991, 0.6407, 0.34], ["K", "1a", 0.5006, 0.3283, 0.9923], ["K", "1a", 0.5034, 0.9918, 0.677], ["Ti", "1a", 0.138, 0.9854, 0.3363], ["Ti", "1a", 0.1387, 0.6534, 0.0031], ["Ti", "1a", 0.336, 0.3197, 0.6704], ["Ti", "1a", 0.6371, 0.653, 0.0041], ["Ti", "1a", 0.6396, 0.9861, 0.3361], ["Ti", "1a", 0.836, 0.3201, 0.6704], ["Br", "1a", 0.0844, 0.4969, 0.5077], ["Br", "1a", 0.0869, 0.1573, 0.6555], ["Br", "1a", 0.0895, 0.3073, 0.8466], ["Br", "1a", 0.3843, 0.4659, 0.1516], ["Br", "1a", 0.3859, 0.7982, 0.4775], ["Br", "1a", 0.3881, 0.6934, 0.8162], ["Br", "1a", 0.389, 0.0338, 0.1484], ["Br", "1a", 0.3889, 0.8008, 0.0442], ["Br", "1a", 0.3897, 0.1266, 0.384], ["Br", "1a", 0.585, 0.333, 0.4938], ["Br", "1a", 0.5862, 0.4831, 0.6842], ["Br", "1a", 0.5895, 0.1427, 0.8325], ["Br", "1a", 0.885, 0.5131, 0.9551], ["Br", "1a", 0.8852, 0.8386, 0.2952], ["Br", "1a", 0.8872, 0.6056, 0.1913], ["Br", "1a", 0.8881, 0.947, 0.5232], ["Br", "1a", 0.8897, 0.8411, 0.8627], ["Br", "1a", 0.8907, 0.1732, 0.188]], "relaxed_in": "r²SCAN+U+rVV10 (U = 1.4 eV on Ti)", "starting_structure": "a calculated one from the Materials Project"}, "ground_state": {"method": "r²SCAN+U+rVV10", "program": "dft", "energy_above_hull_meV_per_atom": 0}, "notes_on_the_results": {"notes": ["By their coarse meshes of k-points, the list's energies can be several meV off.", "The crystal's relaxation moved far from the starting structure.", "The crystal's structure is within 0.1 Å of space group P6_3.", "The crystal's relaxation began in space group P6_3 with 30 atoms in the primitive cell, and didn't keep that symmetry.", "Its opposed Ti moments are equal, as in an antiferromagnet, and it counts as ferrimagnetic only because no symmetry relates their sites. Spins are opposed in all of the Ti1–Ti5 pairs at 3.25 Å and in all of the Ti2–Ti4 pairs at 3.25 Å.", "This is the lowest state found from 53 collinear starts. The list's distances and energies, per Ti, are from rougher runs with fewer k-points, on the structure relaxed from parallel spins. With the two compared states relaxed and with the full k-points, this state lies 64 meV per Ti below parallel spins. The list leaves out further states, from −39 up.", "The electrons with a U may settle in several states, and this is the lowest that a search found in this cell. The orbitals with a U have less symmetry than the starting structure, and the atoms were free to follow. A run that starts from free atoms' orbitals, with high parallel spins, ends instead in a metal. That lies 67 meV per atom above the lowest state that a search of the orbitals finds, with both on a starting guess that a learned potential had relaxed and DFT hadn't."]}}